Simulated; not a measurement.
{"material": "amorphous B₅₁N₄₁H₈ at 2.849 g/cm³", "nominal_atomic_percent": {"B": 51.0, "H": 8.0, "N": 41.0}, "how_its_cells_were_made": "Learned potentials (NEPs) cooled 6 melts of about 105 atoms (starting temperature 4000 K) at 35 to 560 K/ps, at the stated density. Of several coolings of each, the amorphous one of lowest energy was annealed by the learned potential PET-MAD. The amorphous ones were 3 from NEP89. VASP, in r²SCAN+rVV10 without spin, then relaxed each glass's atoms at 0 K. Springs hindered gas molecules from forming while it was hot. The density is an input. So fast a quench leaves far more dangling bonds than a real film has, and the composition may really crystallise or unmix.", "cells": 3, "density": {"method": "It's an input.", "g_per_cm3": 2.85}, "pressure": {"method": "The static pressure at that density, in r²SCAN+rVV10 by our DFT code.", "known_error": "It was within 1.5 GPa of VASP's in 19 films. It depends on the quench, and isn't a prediction of a deposited film's stress.", "gpa": 7.4}, "thermal_conductivity": {"method": "Calculated by the harmonic theory of Allen and Feldman, in r²SCAN+rVV10 without spin, by our plane-wave PAW DFT code. That relaxed each cell's atoms again at its volume, to 0.003 eV/Å, and found its force constants by perturbation theory, at 500 eV and the k-point (¼, ¼, ¼). They were interpolated to 4×4×4 wavevectors, with the long-ranged forces of the Born charges. A mode's diffusivity sums its couplings to the others by the heat flux, and we gave that sum's delta function a Gaussian's standard deviation of 2.4 to 2.5 meV, which is four spacings of the lower half of the modes. The modes have Bose–Einstein statistics, and the structure is frozen at every temperature. Anharmonicity, the long free paths of sound waves, any electrons' heat and a film's interfaces are left out.", "known_error": "It failed its check, and can read far too low. For 17 films of silicon nitride, silicon and carbon at room temperature, it gave a median 0.7 of the measured value, and 0.4 to 1.0 for eight in ten. It told them apart no better than one constant does. Hydrogenated silicon came out at a third of the measured value, and a bulk diamond-like carbon at under a tenth. Three carbon films read 0.8 to 1.5 at room temperature, and 0.4 to 0.9 at 100 K.", "numerical_tests": "In tests on ten networks' cells, more k-points moved the value at 300 K by 1% or less, and the Born charges' forces by up to 3%. Twice the atoms raised silicon's by 11%. VASP's force constants, with our own sum, agreed within about 1% in one cell.", "cautions": ["Some of these results are doubtful; see the notes after them."], "at_300_k_w_per_m_k": 1.99, "its_standard_error_over_the_cells": 0.02, "by_cell_at_300_k_w_per_m_k": {"1": 2.02, "2": 1.97, "3": 1.99}, "thermal_diffusivity_at_300_k_mm2_per_s": 0.832, "by_temperature_w_per_m_k": {"100 K": 0.466, "150 K": 0.881, "200 K": 1.3, "250 K": 1.68, "300 K": 1.99, "400 K": 2.47, "500 K": 2.78, "600 K": 2.99}, "notes_on_the_results": {"cautions": ["In cell 1, the Bragg reflections are near or over our limit for a glass, so there may be some crystalline order.", "In cells 1 and 3, halving or doubling the Gaussian changes the value at 300 K by 11 to 12%.", "In every cell, halving or doubling the Gaussian changes the value at 100 K by 31 to 37%."]}}, "minimum_thermal_conductivity": {"method": "Cahill and Pohl's formula, for comparison, with the speeds of sound from Voigt's averages of VASP's r²SCAN+rVV10 elastic constants. For those a learned potential proposed how the ions follow a strain.", "known_error": "For 17 films, the value at 300 K was a median 0.75 of the measured one, and 0.55 to 1.5 for eight in ten. It told them apart no better than one constant does.", "longitudinal_and_transverse_speeds_km_per_s": [13.5, 8.19], "at_300_k_w_per_m_k": 1.9, "at_high_temperature_w_per_m_k": 4.7}, "thermodynamics": {"method": "Our harmonic sums over the same r²SCAN+rVV10 modes of our DFT code, at constant volume.", "known_error": "They weren't checked against measurements. They leave out anharmonicity, expansion, the glass transition and the configurational entropy.", "heat_capacity_j_per_g_k": {"100 K": 0.104, "150 K": 0.261, "200 K": 0.453, "250 K": 0.652, "300 K": 0.841, "400 K": 1.16, "500 K": 1.4, "600 K": 1.57}, "vibrational_entropy_at_300_k_j_per_k_and_mole_of_atoms": 5.29, "zero_point_energy_mev_per_atom": 158.0}, "vibrations": {"method": "Our sums over the same harmonic r²SCAN+rVV10 modes and Allen–Feldman diffusivities of our DFT code, with the cells pooled. A participation ratio is 1 where all atoms share a mode's energy equally.", "known_error": "They weren't checked against measurements. In four cells of various glasses, VASP's wavenumbers agreed within about 5 cm⁻¹ (root mean square). So small a cell describes the lowest band poorly, and overstates a localised mode's participation ratio.", "columns": ["per cent of the modes", "their mean diffusivity in mm²/s", "per cent of the conductivity at 300 K", "their mean participation ratio at Γ", "per cent of the infrared intensity at Γ, by the Born charges of every cell"], "by_wavenumber_per_cm": {"0 to 200": [1.8, 2.94, 15.5, 0.18, 0.3], "200 to 400": [10.8, 1.047, 29.8, 0.41, 2.5], "400 to 600": [18.0, 0.797, 28.3, 0.49, 4.4], "600 to 800": [20.4, 0.653, 17.9, 0.48, 11.1], "800 to 1000": [16.7, 0.418, 5.8, 0.39, 19.6], "1000 to 1200": [16.6, 0.264, 2.1, 0.33, 28.6], "1200 to 1400": [10.3, 0.194, 0.5, 0.2, 20.8], "1400 to 1600": [2.7, 0.079, 0.0, 0.05, 7.1], "1600 to 1800": [0.2, 0.011, 0.0, 0.02, 0.8], "1800 to 2000": [0.1, 0.022, 0.0, 0.01, 0.8], "2200 to 2400": [0.1, 0.0, 0.0, 0.01, 0.1], "2400 to 2600": [0.6, 0.003, 0.0, 0.01, 1.5], "2600 to 2800": [0.4, 0.0, 0.0, 0.01, 0.2], "3000 to 3200": [0.3, 0.001, 0.0, 0.01, 0.6], "3200 to 3400": [0.4, 0.001, 0.0, 0.01, 1.1], "3400 to 3600": [0.5, 0.001, 0.0, 0.01, 0.5]}}, "dielectric_response": {"method": "Perturbation theory in r²SCAN+rVV10 by our DFT code, on a shifted 2×2×2 mesh, with the ions' part from the harmonic modes at Γ. One soft mode can dominate that part in a cell, so these are medians over every cell.", "known_error": "These weren't checked against measurements, and defect levels in a quenched cell's gap can inflate them. In 16 cells the electronic constant was a median 7% above that of a method in VASP, and the static one 11%.", "electronic_dielectric_constant": 5.48, "static_dielectric_constant": 9.14, "mean_born_charges_e": {"B": 1.73, "H": -0.02, "N": -2.13}}, "notes_on_the_results": {"remarks": ["3 of the 6 melts ended with crystallites or stacked layers, and are left out."]}, "run_times": ["r²SCAN+rVV10 relaxation, perturbation theory with a field and Allen–Feldman sums in our DFT code, 3 runs (104 to 108 atoms): 350 to 422 s each on 16 vCPUs (AMD EPYC)."]}